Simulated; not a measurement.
{"material": "CuAu(101) on Hf-ended SrHfO₃(010) (orthorhombic perovskite structure)", "family": "metal films on oxides and halides", "design": {"metal": "CuAu(101)", "substrate": "SrHfO3(010):Hf"}, "interface": "CuAu(101) on Hf-ended SrHfO₃(010) (orthorhombic perovskite structure)", "metal_structure": "L1₀", "model": "A clean film on a clean face, at 0 K. It is strained to a common cell with at least six of its atoms to a layer, and never to a smaller one or a multiple of that, even where the two lattices match, so it usually meets the face at many different sites. The work of adhesion is the work to part them, or twice the metal's surface energy if that is less. The contact angle follows from it by the Young–Dupré equation.", "method": "r²SCAN+rVV10 with PAW at 450 eV, in the DFT code. The learned potential PET-MAD searched for the face's reconstruction and the film's placing, and DFT relaxed the lowest that it found, with the ceramic's lower half held and the film's outer layers rigid. There is no dipole correction. Each material's crystal and surface energy, and an insulator's band edges, were calculated once beforehand, and aren't among this design's timed runs.", "check_against_measurements": {"summary": "The work of adhesion was compared with published wetting, mostly read at second hand (Harding 1970, Ogino 1973, Li 1992, Gladkikh 2015, and others). Nearly all is of liquid drops, whose works were divided by 0.78, the median ratio of the liquids' measured tensions to the calculated surface energies. On 46 pairs, changes were 0.73 J/m² off, against 0.84 for predicting none, but changes of substrate alone were no better than predicting none, and Fe, Co and Ni on silica came out about 1 J/m² too low. So the least change is supported only for a change of metal. A single contact angle, fitted to all pairs, does better, at 0.60. Pairs that reacted in the laboratory were left out, though some are allowed here, such as Ti on MgO. The angle was not scored, and the height and the barrier are unchecked. Three pairs that were found later, on Y₂O₃ and BaTiO₃, were missed by 0.4 to 0.6 J/m², and leave those figures nearly as they are. Only 16 of the listed crystals were compared, so the rest are unchecked, as are films of Sb, Bi and compounds.", "properties": {"work of adhesion": {"bar": "missed, with an error in a change of 0.73 J/m² where at most 0.45 was allowed, and 73% of signs right where 80% were needed", "least_change_taken_as_resolved": "0.8 J/m²"}}, "failed": {"a work of adhesion's change between two substrates": "an error in a change of 0.68 J/m², against a bar of 0.45 and 0.60 for predicting no change"}}, "warnings": ["This face's ending names its highest atoms, or an ionic crystal's highest cation, which needn't make up its whole outer plane.", "The film is perfectly ordered, and none of its elements is let gather at a face. Its contact angle is only formal."], "work_of_adhesion_J_per_m2": 1.18, "work_to_part_J_per_m2": 1.18, "work_to_part_before_sides_relax_J_per_m2": 1.53, "work_to_part_by_PET_MAD_J_per_m2": 0.59, "given_back_as_sides_relax_J_per_m2": {"film": 0.12, "ceramic": 0.22}, "contact_angle_degrees": 99, "metal_surface_energy_J_per_m2": 1.41, "ceramic_surface_energy_mean_of_both_faces_J_per_m2": 1.52, "first_layer_above_highest_ceramic_atom_angstrom": 2.2, "first_layer_to_nearest_ceramic_atom": {"Au–Sr": {"least_angstrom": 4.74, "mean_angstrom": 5.03, "film_atoms": 8, "film_atoms_near_the_least": 6, "near_means_within_angstrom": 0.35}, "Au–O": {"least_angstrom": 3.15, "mean_angstrom": 3.24, "film_atoms": 8, "film_atoms_near_the_least": 8, "near_means_within_angstrom": 0.35}, "Au–Hf": {"least_angstrom": 2.89, "mean_angstrom": 3.26, "film_atoms": 8, "film_atoms_near_the_least": 6, "near_means_within_angstrom": 0.35}, "Cu–Sr": {"least_angstrom": 4.5, "mean_angstrom": 4.63, "film_atoms": 8, "film_atoms_near_the_least": 8, "near_means_within_angstrom": 0.35}, "Cu–O": {"least_angstrom": 2.0, "mean_angstrom": 2.44, "film_atoms": 8, "film_atoms_near_the_least": 4, "near_means_within_angstrom": 0.35}, "Cu–Hf": {"least_angstrom": 2.96, "mean_angstrom": 3.05, "film_atoms": 8, "film_atoms_near_the_least": 8, "near_means_within_angstrom": 0.35}}, "in_the_top_angstrom_of_a_cell_of_the_bare_face": "4 O and 2 Hf", "area_angstrom2": 99.8, "film_principal_strains": [0.0111, -0.0442], "angle_as_laid_between_film_shortest_in_plane_bond_and_face_shortest_repeat_degrees": 33.6, "k_mesh": [5, 2, 1], "electron_barrier_with_HSE06_edges_eV": 2.93, "ceramic_HSE06_gap_on_its_mesh_eV": 5.88, "barrier_range_over_the_middle_atoms_eV": 0.41, "barrier_definition": "The bulk's HSE06 conduction edge, lined up on the electrostatic potential at the slab's middle atoms, less the slab's r²SCAN+rVV10 Fermi level. The range is the span of those atoms' line-ups. That span is between single sites of a thin, relaxed slab, and isn't the mean's error. In 173 test designs the innermost atoms alone moved the mean by at most about 0.25 eV.", "bulk_HSE06_and_r2SCAN_edges_seconds_on_16_CPUs": 79, "crystals": ["SrHfO₃ is indexed in Pnma, with a = 5.781 Å, b = 8.139 Å, c = 5.754 Å, as DFT relaxed it. It started from the Materials Project's entry mp-3378, which PET-MAD relaxed first.", "CuAu is indexed in P4/mmm, with a = 2.845 Å, c = 3.533 Å, as DFT relaxed it. It started from the Crystallography Open Database's entry 9004223, which PET-MAD relaxed first."], "structure_relaxed_by_PET_MAD": {"cell_angstrom": [[5.754, 0.0, 0.0], [0.0, 17.343, 0.0], [0.0, 0.0, 26.514]], "elements": ["Sr", "Sr", "Sr", "Sr", "Sr", "Sr", "O", "O", "O", "O", "O", "O", "O", "O", "O", "O", "O", "O", "Hf", "Hf", "Hf", "Hf", "Hf", "Hf", "O", "O", "O", "O", "O", "O", "Sr", "Sr", "Sr", "Sr", "Sr", "Sr", "O", "O", "O", "O", "O", "O", "O", "O", "O", "O", "O", "O", "Hf", "Hf", "Hf", "Hf", "Hf", "Hf", "O", "O", "O", "O", "O", "O", "Cu", "Cu", "Cu", "Cu", "Cu", "Cu", "Cu", "Cu", "Au", "Au", "Au", "Au", "Au", "Au", "Au", "Au", "Cu", "Cu", "Cu", "Cu", "Cu", "Cu", "Cu", "Cu", "Au", "Au", "Au", "Au", "Au", "Au", "Au", "Au", "Cu", "Cu", "Cu", "Cu", "Cu", "Cu", "Cu", "Cu", "Au", "Au", "Au", "Au", "Au", "Au", "Au", "Au", "Cu", "Cu", "Cu", "Cu", "Cu", "Cu", "Cu", "Cu", "Au", "Au", "Au", "Au", "Au", "Au", "Au", "Au"], "positions_angstrom": [[5.654, 5.559, 5.641], [5.654, 11.34, 5.641], [5.654, 17.121, 5.641], [2.976, 2.668, 5.642], [2.976, 8.449, 5.642], [2.976, 14.23, 5.642], [5.371, 3.041, 5.5], [5.371, 8.822, 5.5], [5.371, 14.603, 5.5], [3.26, 0.15, 5.5], [3.26, 5.931, 5.5], [3.26, 11.712, 5.5], [1.665, 4.096, 7.228], [1.665, 9.878, 7.228], [1.665, 15.659, 7.228], [1.212, 1.206, 7.228], [1.212, 6.987, 7.228], [1.212, 12.768, 7.228], [2.87, 17.318, 7.483], [2.87, 5.756, 7.483], [2.87, 11.537, 7.483], [0.007, 2.865, 7.483], [0.007, 8.646, 7.483], [0.007, 14.427, 7.483], [4.503, 4.524, 7.822], [4.503, 10.305, 7.822], [4.503, 16.086, 7.822], [4.128, 1.633, 7.822], [4.128, 7.414, 7.822], [4.128, 13.195, 7.822], [2.875, 2.902, 9.664], [2.953, 8.726, 9.636], [2.888, 14.556, 9.661], [5.684, 0.056, 9.635], [5.746, 5.876, 9.66], [5.756, 11.583, 9.658], [2.52, 5.991, 9.549], [2.517, 11.337, 9.555], [2.462, 17.317, 9.643], [0.361, 2.667, 9.552], [0.422, 8.654, 9.646], [0.361, 14.65, 9.549], [4.285, 1.475, 11.306], [4.327, 7.255, 11.315], [4.31, 13.038, 11.116], [4.317, 4.361, 11.114], [4.354, 10.149, 11.31], [4.319, 15.933, 11.311], [-0.002, 2.943, 11.506], [0.011, 8.695, 11.617], [0.004, 14.449, 11.508], [2.871, 0.021, 11.615], [2.872, 5.777, 11.505], [2.879, 11.615, 11.507], [1.452, 1.527, 11.975], [1.412, 7.165, 12.004], [1.437, 13.018, 11.374], [1.432, 4.357, 11.364], [1.439, 10.193, 11.996], [1.485, 15.826, 11.994], [7.167, 10.779, 13.972], [7.166, 6.574, 13.982], [7.283, 2.112, 13.957], [7.286, 15.245, 13.978], [4.366, 10.861, 14.228], [4.361, 6.496, 14.234], [4.338, 2.191, 14.237], [4.341, 15.168, 14.248], [5.803, 13.045, 14.274], [5.735, 8.676, 14.508], [5.802, 4.308, 14.273], [5.77, 17.351, 14.408], [8.659, 12.981, 14.274], [8.689, 8.678, 14.404], [8.657, 4.374, 14.268], [8.718, 17.352, 14.501], [7.232, 12.997, 16.552], [7.253, 8.663, 16.636], [7.234, 4.325, 16.548], [7.216, 17.334, 16.634], [4.359, 12.996, 16.549], [4.323, 8.665, 16.665], [4.356, 4.324, 16.546], [4.386, 17.336, 16.662], [5.815, 10.836, 16.489], [5.814, 6.47, 16.489], [5.818, 2.165, 16.481], [5.817, 15.144, 16.484], [8.652, 10.837, 16.479], [8.652, 6.471, 16.482], [8.654, 2.166, 16.491], [8.653, 15.142, 16.49], [7.234, 10.587, 18.797], [7.234, 6.251, 18.797], [7.234, 1.915, 18.797], [7.234, 14.923, 18.797], [4.358, 10.587, 18.797], [4.358, 6.251, 18.797], [4.358, 1.915, 18.797], [4.358, 14.923, 18.797], [5.796, 12.755, 18.798], [5.796, 8.419, 18.798], [5.796, 4.083, 18.798], [5.796, 17.091, 18.798], [8.673, 12.755, 18.798], [8.673, 8.419, 18.798], [8.673, 4.083, 18.798], [8.673, 17.091, 18.798], [7.234, 12.293, 21.013], [7.234, 7.957, 21.013], [7.234, 3.621, 21.013], [7.234, 16.629, 21.013], [4.358, 12.293, 21.013], [4.358, 7.957, 21.013], [4.358, 3.621, 21.013], [4.358, 16.629, 21.013], [5.796, 10.125, 21.014], [5.796, 5.789, 21.014], [5.796, 1.453, 21.014], [5.796, 14.461, 21.014], [8.673, 10.125, 21.014], [8.673, 5.789, 21.014], [8.673, 1.453, 21.014], [8.673, 14.461, 21.014]]}, "structure_relaxed_by_DFT": {"cell_angstrom": [[5.754, 0.0, 0.0], [0.0, 17.343, 0.0], [0.0, 0.0, 26.514]], "elements": ["Sr", "Sr", "Sr", "Sr", "Sr", "Sr", "O", "O", "O", "O", "O", "O", "O", "O", "O", "O", "O", "O", "Hf", "Hf", "Hf", "Hf", "Hf", "Hf", "O", "O", "O", "O", "O", "O", "Sr", "Sr", "Sr", "Sr", "Sr", "Sr", "O", "O", "O", "O", "O", "O", "O", "O", "O", "O", "O", "O", "Hf", "Hf", "Hf", "Hf", "Hf", "Hf", "O", "O", "O", "O", "O", "O", "Cu", "Cu", "Cu", "Cu", "Cu", "Cu", "Cu", "Cu", "Au", "Au", "Au", "Au", "Au", "Au", "Au", "Au", "Cu", "Cu", "Cu", "Cu", "Cu", "Cu", "Cu", "Cu", "Au", "Au", "Au", "Au", "Au", "Au", "Au", "Au", "Cu", "Cu", "Cu", "Cu", "Cu", "Cu", "Cu", "Cu", "Au", "Au", "Au", "Au", "Au", "Au", "Au", "Au", "Cu", "Cu", "Cu", "Cu", "Cu", "Cu", "Cu", "Cu", "Au", "Au", "Au", "Au", "Au", "Au", "Au", "Au"], "positions_angstrom": [[5.654, 5.559, 5.641], [5.654, 11.34, 5.641], [5.654, 17.121, 5.641], [2.976, 2.668, 5.642], [2.976, 8.449, 5.642], [2.976, 14.23, 5.642], [5.371, 3.041, 5.5], [5.371, 8.822, 5.5], [5.371, 14.603, 5.5], [3.26, 0.15, 5.5], [3.26, 5.931, 5.5], [3.26, 11.712, 5.5], [1.665, 4.096, 7.228], [1.665, 9.878, 7.228], [1.665, 15.659, 7.228], [1.212, 1.206, 7.228], [1.212, 6.987, 7.228], [1.212, 12.768, 7.228], [2.87, 17.318, 7.483], [2.87, 5.756, 7.483], [2.87, 11.537, 7.483], [0.007, 2.865, 7.483], [0.007, 8.646, 7.483], [0.007, 14.427, 7.483], [4.503, 4.524, 7.822], [4.503, 10.305, 7.822], [4.503, 16.086, 7.822], [4.128, 1.633, 7.822], [4.128, 7.414, 7.822], [4.128, 13.195, 7.822], [2.871, 2.897, 9.635], [2.954, 8.726, 9.63], [2.887, 14.579, 9.635], [5.682, 0.054, 9.624], [5.749, 5.906, 9.634], [5.765, 11.569, 9.634], [2.52, 6.034, 9.539], [2.509, 11.317, 9.544], [2.464, 17.341, 9.644], [0.374, 2.648, 9.543], [0.418, 8.667, 9.644], [0.364, 14.705, 9.538], [4.292, 1.488, 11.316], [4.342, 7.259, 11.352], [4.325, 13.045, 11.058], [4.314, 4.371, 11.06], [4.353, 10.163, 11.321], [4.302, 15.933, 11.345], [-0.006, 2.972, 11.474], [0.014, 8.713, 11.611], [0.004, 14.448, 11.479], [2.876, 0.042, 11.61], [2.882, 5.775, 11.479], [2.892, 11.645, 11.473], [1.467, 1.57, 11.98], [1.441, 7.207, 11.975], [1.464, 13.058, 11.331], [1.419, 4.388, 11.334], [1.427, 10.237, 11.982], [1.452, 15.876, 11.973], [7.115, 10.889, 13.891], [7.124, 6.674, 13.9], [7.317, 2.218, 13.888], [7.308, 15.344, 13.897], [4.381, 10.963, 14.114], [4.386, 6.613, 14.103], [4.301, 2.293, 14.125], [4.294, 15.284, 14.112], [5.783, 13.186, 14.272], [5.727, 8.787, 14.498], [5.791, 4.38, 14.26], [5.769, 17.462, 14.371], [8.645, 13.05, 14.259], [8.668, 8.79, 14.372], [8.652, 4.515, 14.273], [8.709, 17.458, 14.495], [7.222, 13.147, 16.538], [7.25, 8.815, 16.599], [7.222, 4.476, 16.539], [7.193, 17.486, 16.599], [4.342, 13.149, 16.542], [4.301, 8.828, 16.624], [4.348, 4.476, 16.542], [4.389, 17.499, 16.622], [5.802, 10.974, 16.392], [5.802, 6.612, 16.393], [5.798, 2.309, 16.383], [5.793, 15.28, 16.381], [8.646, 10.981, 16.381], [8.651, 6.609, 16.38], [8.639, 2.301, 16.394], [8.64, 15.284, 16.396], [7.224, 10.467, 18.702], [7.224, 6.131, 18.702], [7.224, 1.795, 18.702], [7.224, 14.803, 18.702], [4.347, 10.467, 18.702], [4.347, 6.131, 18.702], [4.347, 1.795, 18.702], [4.347, 14.803, 18.702], [5.786, 12.635, 18.703], [5.786, 8.299, 18.703], [5.786, 3.963, 18.703], [5.786, 16.97, 18.703], [8.662, 12.635, 18.703], [8.662, 8.299, 18.703], [8.662, 3.963, 18.703], [8.662, 16.97, 18.703], [7.224, 12.173, 20.918], [7.224, 7.837, 20.918], [7.224, 3.501, 20.918], [7.224, 16.508, 20.918], [4.347, 12.173, 20.918], [4.347, 7.837, 20.918], [4.347, 3.501, 20.918], [4.347, 16.508, 20.918], [5.786, 10.005, 20.919], [5.786, 5.669, 20.919], [5.786, 1.333, 20.919], [5.786, 14.34, 20.919], [8.662, 10.005, 20.919], [8.662, 5.669, 20.919], [8.662, 1.333, 20.919], [8.662, 14.34, 20.919]]}, "run_times": ["search of a film's placings with PET-MAD (124 atoms): 122 s on 16 vCPUs (AMD EPYC).", "r²SCAN+rVV10 relaxation of a slab, 5 runs (60 to 124 atoms): 81 to 668 s each on 16 vCPUs (AMD EPYC, Intel Xeon).", "r²SCAN+rVV10 levels of a slab (124 atoms): 180 s on 16 vCPUs (AMD EPYC)."]}